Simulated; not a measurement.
{"formula": "RbRhAs2O7", "space_group": "P-1", "property": "band gap", "method": {"name": "HSE06, without phonons or spin–orbit coupling, but for the values that name the coupling", "program": "dft", "known_error": "In our tests on 13 compounds of Ru, Rh or Os without moments, to which it gave under 2.3 eV, HSE06's gap was always wider than the measured one, by 0.35 eV on average."}, "notes": ["If this gap lies between the filled and the empty d levels of Rh, excitations within that shell can absorb light far below it.", "HSE06's band edges were sought on its k-mesh, at points where the ground state's bands lie at or near their edges, and where its own levels pointed to a narrower gap. So a place that symmetry doesn't fix is usually taken from those bands, and is only rough.", "Coordinates of k are in the reciprocal axes of the conventional cell."], "values": {"band_gap_eV": 3.34, "gap_type": "indirect", "valence_top_at": "zone-boundary point k = (0.5, 0, 0)", "conduction_bottom_at": "near k = (0.09, 0.01, −0.01)", "least_direct_gap_eV": 3.38, "least_direct_gap_at": "near k = (0.25, 0, 0)", "band_gap_with_spin_orbit_eV": 3.34}, "structure": {"cell": {"a": 6.401, "b": 6.503, "c": 8.267, "alpha": 95.93, "beta": 104.3, "gamma": 103.65}, "sites": [["Rb", "1a", 0, 0, 0], ["Rb", "1b", 0, 0, 0.5], ["Rh", "2i", 0.3777, 0.6895, 0.2264], ["As", "2i", 0.1745, 0.4651, 0.8113], ["As", "2i", 0.4891, 0.2489, 0.334], ["O", "2i", 0.0878, 0.6924, 0.2808], ["O", "2i", 0.2096, 0.6534, 0.9769], ["O", "2i", 0.2319, 0.6104, 0.6485], ["O", "2i", 0.3136, 0.3703, 0.2161], ["O", "2i", 0.3268, 0.2857, 0.8305], ["O", "2i", 0.4368, 0.0101, 0.2141], ["O", "2i", 0.4445, 0.2458, 0.5256]], "relaxed_in": "r²SCAN", "starting_structure": "a guess, made by putting other elements into another crystal's structure, and relaxing or resizing it with learned potentials"}, "ground_state": {"method": "r²SCAN", "program": "dft", "energy_above_hull_meV_per_atom": 0, "band_gap_eV": 1.77, "magnetic_order": "none"}, "notes_on_the_results": {"notes": ["Spin–orbit coupling doesn't change the gap in r²SCAN on this structure, and so is taken not to change HSE06's."]}, "run_times": {"this_property": ["HSE06 single point with band energies (22 atoms, 40 k-points, bands at 6 k-points): 40 s on 16 vCPUs (Intel Xeon).", "r²SCAN+SOC single point with band energies (22 atoms, 36 k-points, with a search for the band edges over many further k-points): 53 s on 16 vCPUs (Intel Xeon).", "Together these used 25 vCPU-minutes.", "Of these, the runs added for a study of the band edges with spin–orbit coupling (methods run: r²SCAN+SOC) used 14 vCPU-minutes.", "A calculation may also rest on runs that weren't added for it."]}}